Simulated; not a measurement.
{"formula": "CuAl", "space_group": "Cmcm", "property": "electric field gradients and quadrupole couplings", "method": {"name": "r²SCAN", "program": "dft", "known_error": "In our tests on 74 crystals, 83 quadrupole couplings of various elements lay typically 10% from the measured ones, and within 25% four times in five, though small ones can be far off."}, "notes": ["The gradients are for atoms at rest. Vzz is the tensor's principal value of largest size. A coupling is the size of eQVzz/h, for the isotope's tabulated quadrupole moment Q (Stone, IAEA, INDC(NDS)-0833, 2021)."], "caution": "Some of these results are doubtful; see the notes after them.", "values": {"sites": {"Cu": {"Vzz_1e21_V_per_m2": 3.09, "asymmetry": 0.39, "Vzz_axis": "along a", "isotope": "63Cu", "quadrupole_coupling_size_MHz": 16.4, "highest_NQR_line_MHz": 8.43}, "Al": {"Vzz_1e21_V_per_m2": -0.57, "asymmetry": 0.79, "isotope": "27Al", "quadrupole_coupling_size_MHz": 2.01, "highest_NQR_line_MHz": 0.55}}}, "structure": {"cell": {"a": 2.811, "b": 9.449, "c": 4.004}, "sites": [["Cu", "4c", 0, 0.075, 0.25], ["Al", "4c", 0, 0.3396, 0.25]], "relaxed_in": "r²SCAN", "starting_structure": "a calculated one from the Alexandria database"}, "ground_state": {"method": "r²SCAN", "program": "dft", "energy_above_hull_meV_per_atom": 54, "magnetic_order": "none"}, "notes_on_the_results": {"notes": ["By Löwdin's projections, Cu's d orbitals hold 9.71 electrons, and dxy + dx²−y² − (dxz + dyz)/2 − dz² is −0.03, with z along the axis of Vzz. These counts move charge from anions to cations, so they compare only between sites with like neighbours, and to about 0.03 electron. A positive imbalance makes Vzz more positive, but uneven p orbitals, which aren't counted, often outweigh it.", "At Al, a coarser mesh of k-points may change the gradient by up to a quarter, or by 0.04 × 10²¹ V/m² where it is small.", "The remaining notes are on the crystal's structure and ground state.", "The crystal's relaxation began in space group P2_1/m with 4 atoms in the primitive cell, and ended within 0.03 Å of the higher symmetry of space group Cmcm.", "The crystal lies 54 meV per atom above another structure of this formula, a measured one (COD 9017528) in space group C2/m."]}, "run_times": {"this_property": ["r²SCAN single point with electric field gradients, 2 runs (4 atoms): 13 s (7,410 k-points) and 26 s (19,200 k-points) on 16 vCPUs (AMD EPYC).", "r²SCAN single point (4 atoms, 3,864 k-points): 10 s on 16 vCPUs (AMD EPYC).", "Together these used 13 vCPU-minutes."]}}